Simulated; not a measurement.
{"defect": "Sn in place of In", "place": "2.4 Å into the amorphous In₃GaZn₂O₈ from interface 2, amorphous In₃GaZn₂O₈ over amorphous HfO₂", "stack": "amorphous HfO₂ on amorphous In₃GaZn₂O₈", "series": ["Sn on the In site of amorphous In₃GaZn₂O₈ in a stack of amorphous HfO₂ on amorphous In₃GaZn₂O₈, by its depth at interface 2, amorphous In₃GaZn₂O₈ over amorphous HfO₂"], "model": "The clean cell has 260 atoms and is 11.0 × 11.0 Å in the plane. It repeats 14 Å of amorphous In₃GaZn₂O₈ and 12 Å of amorphous HfO₂, with no vacuum. The periodic stack has 14 Å of amorphous In₃GaZn₂O₈ and 12 Å of amorphous HfO₂, with two abrupt interfaces and no hydrogen. Both glasses were melted and quenched together, with walls to keep their cations from mixing, on the learned potential NEP89, and then annealed on the learned potential PET-MAD, while a restraint kept the layers from polarising along the normal. This one was chosen from 8 that r²SCAN relaxed, by their energies, gaps, built-in fields and odd coordinations. It was quenched as InGaZnO₄, and In then replaced half of the Ga, evenly in depth and on the sites with more neighbours. r²SCAN aged it by keeping whichever of 812 local disturbances lowered it, and relaxed its atoms and its period at a fixed area. The glass rearranged on that replacement, with atoms moving by up to 2.3 Å, so a site may have other neighbours than in the InGaZnO₄ stack. The disorder of so small a cell leaves a built-in field of about 0.4 V/nm in the amorphous In₃GaZn₂O₈, in r²SCAN. It is one model of many possible local structures.", "method": "Plane-wave PAW DFT in our DFT code, with waves that fade out about a cutoff of 510 eV and end at 561, the one k-point (¼, ¼, ¼) and 0.01 eV of Gaussian smearing. The meta-GGA r²SCAN and the screened hybrid HSE06 each relaxed all the atoms, at a fixed lattice. The learned potential PET-MAD, which knows no charge, relaxed 44 starts near this site and proposed 8 forms. Rough neutral single points, and then the relaxed states' orbitals, suggested which charges could be stable with the Fermi level between about -0.3 and 2.5 eV on HSE06's scale below. No charge past ±4 was tried, nor past ±2 in a cell that differs from the clean one only by an O atom or an added H. r²SCAN relaxed the likeliest forms, and some that were built by rule, with the charge +1 or 0. In each charge that it held, it also relaxed any new form among the lowest two that another learned potential found from those forms and 32 or more distortions. That search had two rounds, whose starts and forms are counted together, repeats included. The second had more and other distortions, and handed up to twice as many forms to r²SCAN. HSE06 relaxed the lowest of them and further starts, with the charge +1 or 0. Each charge's lowest state was then solved again, in every functional, with a free spin and a search for lower electronic states. A charge counts only if it stays at the defect. Its periodic images are removed by this study's own solution of Komsa and Pasquarello's model, with a Gaussian charge and a fitted dipole between layers of calculated permittivity, lined up at the far atoms. As a check, HSE06 relaxed each state again in a cell of twice the area, without that search. A layer's band edges are calculated apart, in the same functional on a k-mesh, and lined up by the potential at its inner atoms. They are the bulk material's, and lack a thin layer's confinement, though a monolayer's are those of the lone sheet. A crystal's have r²SCAN's shift from spin–orbit coupling, which nothing else has, and a glass's lie in the tails of its bands. No energy has vibrations or temperature.", "known_errors": "Against 10 measured levels of dangling bonds at Si and SiC under SiO₂, HSE06 was 0.58 eV off on average (28% of the gap). That failed our check, as it did no better between like cases than predicting no change. On Si its +1/0 levels were on average 0.31 eV too low (28%), and its 0/−1 levels 0.13 eV too high (12%). On SiC those of a C adatom over a second-layer C, which may not be the measured centre, were 2.01 eV too high (62%). Against 46 measured levels of main-group defects in bulk crystals, placed in the middle of such stacks' channels, HSE06 gave a value for 43, and was 0.13 eV off on average (7% of the gap). That missed our marks, but beat predicting no change between like cases. Against 24 measured levels of transition metals placed likewise, HSE06 was 0.18 eV off on average (13% of the gap). That passed our check. Against 9 measured levels in insulators, which are less surely assigned, HSE06 gave a value for 7, and was 0.54 eV off on average (8% of the insulator's calculated gap), mostly too low. That missed our marks, but beat predicting no change between like cases. Against 36 measured valence offsets at insulators, HSE06 was 0.73 eV off on average (36% of their size), mostly too low. That missed our marks, but beat predicting no change between like cases. HSE06's isotropic hyperfine couplings were a median of 22% from 9 measured ones. That missed our marks, but beat predicting no change between like cases. A 4×4 k-mesh moved r²SCAN's formation energies of seven defects by up to 0.03 eV (about 1%) in a stack on Si that is 12 Å wide, and a Si vacancy's by 0.18 eV (about 5%) in one of 11 Å. The search for forms had one round unless the method says two, and it can miss a lower one, above all in a glass. After one round, a harder search put some charge over 0.1 eV lower in r²SCAN in 18 of 70 random defects, by 0.55 eV on average (19% of those formation energies) and up to 1.3. After two, a third round did so in 8 of 50 others, by 0.47 eV on average (23% of those formation energies) and up to 1.0. A state with fewer than two unpaired electrons had our DFT code's light search for lower electronic states, and its standard one lowered none of 180 such states. In 139 defects, VASP's r²SCAN levels on the same structures differed by 0.02 eV on average (0.8% of the first layer's HSE06 gap).", "notes": ["None of the other charges that were tried gave HSE06 a deep level in that range. This cell can't show a shallow level."], "conventions": "Edges, levels and orbitals count from each functional's own valence edge of amorphous In₃GaZn₂O₈, where that layer comes nearest to the defect. A formation energy has the Fermi level there, and exchanges atoms with grey Sn and tetragonal In. A solid element has its r²SCAN structure, a dense k-mesh, and no spin unless it's Cr, Mn, Fe, Co or Ni. A hybrid's energy for a metal is a doubtful zero, as the program often warned there of an unstable state, and its search lowered Co and Ni by 0.1 to 0.3 eV an atom. Atoms keep their numbers in the clean stack. The near atoms' places count from the defect's centre, with z across the layers. Each is at its periodic image nearest that, so a bond may cross the cell's edge. An IAO charge is an atom's charge in our DFT code's intrinsic atomic orbitals.", "the_site_in_the_clean_stack_in_HSE06": {"atoms": [{"atom": "In13", "bonds_angstrom": ["O 2.082", "O 2.122", "O 2.161", "O 2.169", "O 2.176", "O 2.227"], "iao_charge": 1.13}]}, "band_edges_eV": {"HSE06": {"amorphous In₃GaZn₂O₈": {"valence": 0.0, "conduction": 2.26}, "amorphous HfO₂": {"valence": -0.06, "conduction": 5.5}}, "HISS": {"amorphous In₃GaZn₂O₈": {"valence": 0.0, "conduction": 3.19}, "amorphous HfO₂": {"valence": -0.06, "conduction": 6.29}}, "TASK": {"amorphous In₃GaZn₂O₈": {"valence": 0.0, "conduction": 2.07}, "amorphous HfO₂": {"valence": -0.24, "conduction": 5.07}}, "r²SCAN": {"amorphous In₃GaZn₂O₈": {"valence": 0.0, "conduction": 1.18}, "amorphous HfO₂": {"valence": -0.16, "conduction": 4.28}}}, "lowest held charges as the Fermi level rises through the gap of amorphous In₃GaZn₂O₈": {"HSE06": ["+1"], "HISS": ["+1"], "TASK": ["+1"], "r²SCAN": ["+1"]}, "charge_states": [{"charge": "+1", "formation_energy_eV": {"HSE06": -2.52, "HISS": -2.96, "r²SCAN": -1.51}, "in_HSE06": {"net_spin_moment_mu_B": 0, "atoms": [{"atom": "Sn261", "bonds_angstrom": {"O110": 2.003, "O102": 2.034, "O206": 2.068, "O107": 2.075, "O222": 2.084, "O231": 2.125}, "iao_charge": 1.71}], "new_bonds_angstrom": {"Zn49–O99": 2.21, "O102–Sn261": 2.03, "O107–Sn261": 2.08, "O110–Sn261": 2.0, "O206–Sn261": 2.07, "O222–Sn261": 2.08, "O231–Sn261": 2.13}, "largest_move_of_a_host_atom_angstrom": {"within 5 Å": 0.43, "beyond": 0.11}, "included_correction_for_periodic_images_eV": 0.05, "near_atoms_angstrom": {"Sn261": [0.0, 0.0, 0.0], "O110": [-1.76, -0.01, -0.95], "O102": [0.24, -1.99, 0.37], "O206": [-0.96, 0.32, 1.81], "O107": [1.48, 0.01, -1.46], "O222": [1.55, 0.68, 1.22], "O231": [-0.05, 1.99, -0.74], "Zn44": [-1.99, 2.15, -0.93], "Ga10": [2.85, 1.16, 0.04], "In24": [0.3, 2.12, 2.3], "In36": [2.13, -2.02, 1.61], "Zn49": [-3.12, -1.24, -0.34], "Hf152": [1.13, 1.78, -2.72], "Zn52": [-1.23, -2.84, 1.55], "Zn53": [-1.99, -0.53, -2.81], "Ga7": [2.9, -1.25, -1.64], "Ga18": [-0.79, -0.67, 3.45]}}, "change of HSE06's formation energy in a cell of twice the area, eV": -0.05}], "charges_tried_and_not_held": {"HSE06": {"0": "an electron lay in the stack's own empty states, wholly or in part"}, "r²SCAN": {"0": "an electron lay in the stack's own empty states, wholly or in part"}}, "agreement_of_the_functionals": {"formation_energies_of_one_sign": "1 of 1"}, "run_times": ["r²SCAN relaxation in our DFT code (260 atoms): 135 s on 16 vCPUs (AMD EPYC).", "search of the defect's forms with the learned potential PET-MAD, 2 runs (260 atoms): 185 to 233 s each on 16 vCPUs (AMD EPYC, Intel Xeon).", "r²SCAN single point with a search for lower states in our DFT code (260 atoms): 209 s on 32 vCPUs (AMD EPYC).", "r²SCAN rough single points on the proposed forms in our DFT code, 2 runs (260 atoms): 285 to 310 s each on 16 vCPUs (AMD EPYC 9755, Intel Xeon 6975P-C).", "r²SCAN relaxation in our DFT code, 8 runs (260 atoms): 13 to 28 s each on one H100.", "relaxations with a learned potential, and not DFT, 2 runs (260 atoms): 11 to 12 s each on one shared H100.", "r²SCAN single point with a search for lower states in our DFT code (260 atoms): 20 s on one H100.", "HSE06 relaxation in our DFT code (260 atoms): 35 s on one H200.", "HSE06 single point with a search for lower states in our DFT code (260 atoms): 1,199 s on 32 vCPUs (AMD EPYC).", "HSE06 relaxation in our DFT code, 5 runs (260 to 520 atoms): 24 to 64 s each on one H100.", "HSE06 single point with a search for lower states in our DFT code (260 atoms): 65 s on one H100.", "HISS single point with a search for lower states in our DFT code (260 atoms): 84 s on one H100.", "HISS single point with a search for lower states in our DFT code (260 atoms): 1,479 s on 32 vCPUs (AMD EPYC).", "TASK single point with a search for lower states in our DFT code (260 atoms): 20 s on one H100.", "TASK single point with a search for lower states in our DFT code (260 atoms): 177 s on 32 vCPUs (AMD EPYC)."]}